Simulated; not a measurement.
{"formula": "Ca2In4Sn3", "space_group": "C2/m", "property": "Bader charges", "method": {"name": "r²SCAN, with Bader's analysis of the density", "program": "our DFT code", "known_error": "In our tests on over 100 crystals, our DFT code's and VASP's mean charges of an element differed by 0.01 e in the median, and by about 0.3 e at most, in perchlorates, where our DFT code's match a calculation with all the electrons."}, "notes": ["Sites are numbered by element in the order of the structure's list, and are given only where an element's atoms differ by 0.05 e or more.", "A Bader charge is not an oxidation state: in a salt it's usually smaller, and in an alloy it also counts how the atoms share the space.", "Our own script averages the atoms' charges, and gives any maximum of the density on a bond between two like atoms of a non-metal or metalloid to those atoms.", "Electrons between the atoms, as in an electride, count as an atom's unless the density has a maximum there.", "The values leave out spin–orbit coupling.", "The remaining notes are on the crystal's structure and ground state.", "r²SCAN puts grey tin, the reference for Sn, about 0.1 eV per atom too far below white tin, the metal (against the real difference in Mehl et al., arXiv:2010.07168). So a metal's formation energy can be about 0.1 eV too high for each Sn atom, as our fit to measured intermetallics also finds, with a wide scatter. That changes its energy above the hull only where elemental Sn is a competing phase."], "structure": {"cell": {"a": 11.234, "b": 4.311, "c": 10.953, "beta": 113.96}, "sites": [["Ca", "4i", 0.3305, 0, 0.7763], ["In", "4i", 0.0089, 0, 0.6706], ["In", "4i", 0.3373, 0, 0.0993], ["Sn", "2a", 0, 0, 0], ["Sn", "4i", 0.3353, 0, 0.4632]], "relaxed_in": "r²SCAN", "starting_structure": "a calculated one from the Alexandria database"}, "values": {"mean_charges_e": {"Ca": 1.33, "In": -0.21, "Sn": -0.61}, "charges_of_unlike_sites_e": {"In1": -0.12, "In2": -0.29, "Sn1": -0.8, "Sn2": -0.52}, "mean_basin_volumes_Å3": {"Ca": 14.9, "In": 28.6, "Sn": 32.7}}, "ground_state": {"method": "r²SCAN", "program": "our DFT code", "energy_above_hull_meV_per_atom": 109, "magnetic_order": "none"}, "run_times": {"this_property": ["Our DFT code, r²SCAN single point with Bader charges (9 atoms, 400 k-points): 13 s on 16 vCPUs (AMD EPYC)."]}}